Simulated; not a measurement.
{"formula": "LiSi2N3", "space_group": "Cmc2_1", "property": "second-order optical susceptibility", "method": {"name": "r²SCAN perturbation theory to third order, for the electrons at low frequency with the ions held", "program": "The DFT code for the response for the crystal's structure, with our own scripts for the figures over directions", "known_error": "In our tests on 17 crystals with gaps over 1.5 eV in r²SCAN, a main entry was typically 15% from the one measured with infrared light and at worst 3 times it, in NaNO₂, and small entries were far rougher."}, "notes": ["The response has local fields but no excitons, and keeps r²SCAN's own gap, which is about 5.8 eV on its k-mesh, though a mesh can miss the band edges.", "d is half of χ⁽²⁾, in Voigt's notation with x, y and z along a, b and c. Symmetry, and Kleinman's at low frequency, gives the entries that aren't listed, and all change sign in the inverted crystal.", "A powder's d is Kurtz and Perry's root mean square over orientations, which ignores phase matching. The largest d is a size, without its sign.", "The remaining notes are on the crystal's structure and ground state.", "The gap in r²SCAN is typically 20 to 30% too narrow, by our tests."], "structure": {"cell": {"a": 9.206, "b": 5.286, "c": 4.778}, "sites": [["Li", "4a", 0, 0.159, 0], ["Si", "8b", 0.1658, 0.3366, 0.4875], ["N", "4a", 0, 0.2255, 0.5666], ["N", "8b", 0.1981, 0.3606, 0.126]], "relaxed_in": "r²SCAN", "starting_structure": "a calculated one from the Materials Project"}, "values": {"powder_d_pm_per_V": 1.0, "largest_d_with_pump_and_harmonic_polarised_alike_pm_per_V": 1.53, "light_polarised_for_that_d": "at θ = 57° from z and φ = 0° from x", "d_pm_per_V": {"d31": 1.39, "d32": 0.63, "d33": -0.42}, "refractive_indices_for_light_polarised": {"along a": 2.024, "along b": 1.981, "along c": 2.023}, "miller_ratio_pm_per_V": 0.036}, "ground_state": {"method": "r²SCAN", "program": "dft", "energy_above_hull_meV_per_atom": 0, "magnetic_order": "none"}, "notes_on_the_results": {"notes": ["Miller's ratio is the powder's d over the cube of the mean linear susceptibility. The run bounds its own numerical error at 0.01 pm/V in an entry of d, which leaves out the errors of the cutoff and the PAW data.", "The structure was relaxed with older ones."]}, "run_times": {"this_property": ["r²SCAN DFPT Raman tensors and χ⁽²⁾ with their ground state (12 atoms, 36 k-points, further k-points of its own for the field's response): 30 s on 16 vCPUs (Intel Xeon)."]}}